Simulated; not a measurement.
{"material": "amorphous Sb₁₆Ge₁₄Se₅₃Te₁₇", "nominal_atomic_percent": {"Ge": 14.0, "Sb": 16.0, "Se": 53.0, "Te": 17.0}, "how_its_cells_were_made": "A learned potential (a NEP) cooled 6 melts of about 100 atoms (starting temperature 1200 K) at 0.7 K/ps, under 0.3 GPa, and another, PET-MAD, annealed them. VASP, in r²SCAN+rVV10 without spin, then relaxed each glass's atoms and volume at 0 K. The melts were cooled under a load, which was chosen to bring six trial glasses near their measured densities. So fast a quench leaves more disorder than a real glass has, and the composition may really crystallise or unmix.", "cells": 6, "density": {"method": "The volume that VASP's r²SCAN+rVV10 gave after the learned potential's quench.", "known_error": "It was about 4% under the measured density in 32 chalcogenide glasses and films.", "g_per_cm3": 4.88}, "thermal_conductivity": {"method": "Calculated by the harmonic theory of Allen and Feldman, in r²SCAN+rVV10 without spin, by our plane-wave PAW DFT code. That relaxed each cell's atoms again at its volume, to 0.003 eV/Å, and found its force constants by perturbation theory, at 300 eV and Γ. They were interpolated to 4×4×4 wavevectors, with the long-ranged forces of the Born charges. Those forces are left out in cell 6, where the filled and empty levels at that k-point, which may be a defect's, lie within 0.5 eV, and the levels there are smeared by 0.05 eV. A mode's diffusivity sums its couplings to the others by the heat flux, and we gave that sum's delta function a Gaussian's standard deviation of 0.33 to 0.35 meV, which is four spacings of the lower half of the modes. The modes have Bose–Einstein statistics, and the structure is frozen at every temperature. Anharmonicity, the long free paths of sound waves, any electrons' heat and a film's interfaces are left out.", "known_error": "It usually reads low, and it failed its check on changes. For about 35 chalcogenide glasses and films at room temperature, it gave a median of about 0.75 of the measured value, and 0.6 to 1.15 for eight in ten. Most bulk selenides read about 0.7, as did Ge₂Sb₂Te₅, the best-measured film, while one laboratory's films and two Te-rich glasses mostly read high. It followed the changes among bulk Ge–Ga–Se glasses, but among like tellurides it did worse than assuming none. Other temperatures are unchecked, and many such glasses soften or crystallise below 600 K.", "numerical_tests": "In tests on about ten chalcogenide cells, another k-point moved the value at 300 K by up to 4%, and the recommended 500 eV by about 1% at most. Leaving out the Born charges' forces lowered it by 2 to 6%. VASP's force constants, with our own sum, gave 7% more in one cell. Twice the atoms moved GeSe₂'s by −1 ± 3%.", "cautions": ["Some of these results are doubtful; see the notes after them."], "at_300_k_w_per_m_k": 0.137, "its_standard_error_over_the_cells": 0.004, "by_cell_at_300_k_w_per_m_k": {"1": 0.138, "2": 0.148, "3": 0.143, "4": 0.123, "5": 0.142, "6": 0.126}, "thermal_diffusivity_at_300_k_mm2_per_s": 0.109, "by_temperature_w_per_m_k": {"100 K": 0.126, "150 K": 0.132, "200 K": 0.135, "250 K": 0.136, "300 K": 0.137, "400 K": 0.137, "500 K": 0.138, "600 K": 0.138}, "notes_on_the_results": {"cautions": ["In cells 2 and 5, some interpolated modes away from Γ are imaginary, and are left out."]}}, "minimum_thermal_conductivity": {"method": "Cahill and Pohl's formula, for comparison, with the speeds of sound from Voigt's averages of VASP's r²SCAN+rVV10 elastic constants. For those a learned potential proposed how the ions follow a strain.", "known_error": "It reads high. For about 35 chalcogenides, the value at 300 K was a median 1.3 times the measured one, and 1.1 to 2.1 for eight in ten. Such cells' Young's moduli average about 14% under the measured ones, so the speeds are probably a little low.", "longitudinal_and_transverse_speeds_km_per_s": [2.18, 1.17], "at_300_k_w_per_m_k": 0.25, "at_high_temperature_w_per_m_k": 0.25}, "thermodynamics": {"method": "Our harmonic sums over the same r²SCAN+rVV10 modes of our DFT code, at constant volume.", "known_error": "They weren't checked against measurements. They leave out anharmonicity, expansion, the glass transition and the configurational entropy.", "heat_capacity_j_per_g_k": {"100 K": 0.197, "150 K": 0.229, "200 K": 0.244, "250 K": 0.252, "300 K": 0.256, "400 K": 0.261, "500 K": 0.263, "600 K": 0.265}, "vibrational_entropy_at_300_k_j_per_k_and_mole_of_atoms": 44.1, "zero_point_energy_mev_per_atom": 23.8}, "vibrations": {"method": "Our sums over the same harmonic r²SCAN+rVV10 modes and Allen–Feldman diffusivities of our DFT code, with the cells pooled. A participation ratio is 1 where all atoms share a mode's energy equally.", "known_error": "They weren't checked against measurements. In four cells of various glasses, VASP's wavenumbers agreed within about 5 cm⁻¹ (root mean square). So small a cell describes the lowest band poorly, and overstates a localised mode's participation ratio.", "columns": ["per cent of the modes", "their mean diffusivity in mm²/s", "per cent of the conductivity at 300 K", "their mean participation ratio at Γ", "per cent of the infrared intensity at Γ, by the Born charges of cells 1, 2, 3, 4 and 5"], "by_wavenumber_per_cm": {"0 to 20": [3.2, 0.451, 13.8, 0.37, 0.7], "20 to 40": [10.1, 0.267, 25.6, 0.44, 1.8], "40 to 60": [12.4, 0.185, 21.8, 0.45, 3.6], "60 to 80": [12.4, 0.134, 15.8, 0.44, 5.3], "80 to 100": [10.8, 0.098, 10.0, 0.38, 6.5], "100 to 120": [7.6, 0.062, 4.4, 0.3, 6.3], "120 to 140": [4.5, 0.038, 1.6, 0.18, 6.2], "140 to 160": [3.3, 0.021, 0.6, 0.09, 6.7], "160 to 180": [5.0, 0.024, 1.1, 0.11, 10.1], "180 to 200": [7.5, 0.031, 2.0, 0.16, 12.4], "200 to 220": [7.4, 0.024, 1.6, 0.13, 7.9], "220 to 240": [3.1, 0.008, 0.2, 0.06, 3.5], "240 to 260": [2.9, 0.019, 0.5, 0.08, 9.2], "260 to 280": [4.1, 0.014, 0.5, 0.08, 8.7], "280 to 300": [3.9, 0.012, 0.4, 0.07, 7.0], "300 to 320": [1.9, 0.01, 0.2, 0.06, 4.0]}}, "dielectric_response": {"method": "Perturbation theory in r²SCAN+rVV10 by our DFT code, on one shifted k-point, with the ions' part from the harmonic modes at Γ. One soft mode can dominate that part in a cell, so these are medians over cells 1, 2, 3, 4 and 5.", "known_error": "These weren't checked against measurements, and defect levels in a quenched cell's gap can inflate them. In 99 chalcogenide cells the electronic constant was a median 6% above that of a method in VASP, and the static one 9%. In cells 1, 2, 3, 4 and 5, the program warned that the k-points may be too few for this response.", "electronic_dielectric_constant": 9.63, "static_dielectric_constant": 20.7, "mean_born_charges_e": {"Ge": 2.54, "Sb": 3.04, "Se": -1.59, "Te": 0.04}}, "run_times": ["r²SCAN+rVV10 relaxation, perturbation theory with a field and Allen–Feldman sums in our DFT code, 5 runs (100 atoms): 1,103 to 1,344 s each on 16 vCPUs (AMD EPYC).", "r²SCAN+rVV10 relaxation, perturbation theory and Allen–Feldman sums in our DFT code (100 atoms): 1,121 s on 16 vCPUs (AMD EPYC)."]}